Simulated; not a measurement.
{"formula": "Ag4SiO4", "space_group": "P4_2/n", "property": "infrared spectrum", "method": {"name": "r²SCAN, from the harmonic vibrations at Γ and the Born charges", "program": "dft", "known_error": "In our tests of r²SCAN on 200 measured infrared and Raman lines of 41 crystals, half of the frequencies were within 1.6% and nine in ten within 7%, soft ones worst, but no intensity was compared with a measurement."}, "notes": ["By symmetry, the optical modes are 6Ag + 7Bg + 7Eg, seen in Raman spectra alone; 6Au + 6Eu, seen in infrared spectra alone; and 6Bu, seen in neither.", "Only a few kinds of bond are examined in naming a mode's motion, so it may also stretch others.", "The lines are at their harmonic, transverse frequencies. Stability away from Γ wasn't calculated. Intensities are areas, averaged over directions and for a mole of the formula as it's written. A relative one has the largest as 100, and is null where symmetry forbids the line. Brackets give the direction of the field that is absorbed. Only the main shares of the kinetic energy are given.", "The remaining notes are on the crystal's structure and ground state.", "r²SCAN puts Cu's and Ag's filled d levels too high, so such a compound's gap is typically 0.8 to 1.5 eV too narrow, and can close."], "values": {"infrared_active_lines": 12, "strongest_line_cm-1": 867, "its_intensity_km_per_mol": 2481, "total_intensity_km_per_mol": 4493, "highest_polar_longitudinal_frequency_cm-1": 920, "lines": [{"frequency_cm-1": 45, "symmetry": "Bu", "relative_intensity": null, "raman_active": false, "kinetic_energy": "Ag 100%"}, {"frequency_cm-1": 53, "symmetry": "Eu (⊥ c)", "relative_intensity": 0, "raman_active": false, "kinetic_energy": "Ag 98%"}, {"frequency_cm-1": 63, "symmetry": "Eg", "relative_intensity": null, "raman_active": true, "kinetic_energy": "Ag 93%"}, {"frequency_cm-1": 67, "symmetry": "Bu", "relative_intensity": null, "raman_active": false, "kinetic_energy": "Ag 94%"}, {"frequency_cm-1": 68, "symmetry": "Bg", "relative_intensity": null, "raman_active": true, "kinetic_energy": "Ag 100%"}, {"frequency_cm-1": 70, "symmetry": "Ag", "relative_intensity": null, "raman_active": true, "kinetic_energy": "Ag 100%"}, {"frequency_cm-1": 71, "symmetry": "Eg", "relative_intensity": null, "raman_active": true, "kinetic_energy": "Ag 98%"}, {"frequency_cm-1": 72, "symmetry": "Au (∥ c)", "relative_intensity": 0, "raman_active": false, "kinetic_energy": "Ag 95%"}, {"frequency_cm-1": 79, "symmetry": "Eu (⊥ c)", "relative_intensity": 2, "raman_active": false, "kinetic_energy": "Ag 87%"}, {"frequency_cm-1": 79, "symmetry": "Bg", "relative_intensity": null, "raman_active": true, "kinetic_energy": "Ag 100%"}, {"frequency_cm-1": 85, "symmetry": "Au (∥ c)", "relative_intensity": 0, "raman_active": false, "kinetic_energy": "Ag 91%"}, {"frequency_cm-1": 87, "symmetry": "Ag", "relative_intensity": null, "raman_active": true, "kinetic_energy": "Ag 100%"}, {"frequency_cm-1": 88, "symmetry": "Eg", "relative_intensity": null, "raman_active": true, "kinetic_energy": "Ag 80%, O 18%"}, {"frequency_cm-1": 99, "symmetry": "Ag", "relative_intensity": null, "raman_active": true, "kinetic_energy": "Ag 83%, O 17%"}, {"frequency_cm-1": 129, "symmetry": "Bu", "relative_intensity": null, "raman_active": false, "kinetic_energy": "Ag 73%, O 27%"}, {"frequency_cm-1": 147, "symmetry": "Bg", "relative_intensity": null, "raman_active": true, "kinetic_energy": "Ag 52%, O 26%, Si 22%"}, {"frequency_cm-1": 175, "symmetry": "Bg", "relative_intensity": null, "raman_active": true, "kinetic_energy": "O 48%, Ag 40%"}, {"frequency_cm-1": 241, "symmetry": "Au (∥ c)", "relative_intensity": 7, "raman_active": false, "kinetic_energy": "O 50%, Si 27%, Ag 23%", "motion": "shifts SiO₄ groups"}, {"frequency_cm-1": 250, "symmetry": "Eg", "relative_intensity": null, "raman_active": true, "kinetic_energy": "O 61%, Si 29%", "motion": "shifts SiO₄ groups"}, {"frequency_cm-1": 252, "symmetry": "Eu (⊥ c)", "relative_intensity": 14, "raman_active": false, "kinetic_energy": "O 79%"}, {"frequency_cm-1": 279, "symmetry": "Ag", "relative_intensity": null, "raman_active": true, "kinetic_energy": "O 92%", "motion": "turns SiO₄ groups"}, {"frequency_cm-1": 293, "symmetry": "Bu", "relative_intensity": null, "raman_active": false, "kinetic_energy": "O 70%, Ag 30%", "motion": "turns SiO₄ groups"}, {"frequency_cm-1": 340, "symmetry": "Eg", "relative_intensity": null, "raman_active": true, "kinetic_energy": "O 79%", "motion": "turns SiO₄ groups"}, {"frequency_cm-1": 348, "symmetry": "Eu (⊥ c)", "relative_intensity": 3, "raman_active": false, "kinetic_energy": "O 62%, Si 19%, Ag 19%", "motion": "stretches Ag–O"}, {"frequency_cm-1": 435, "symmetry": "Au (∥ c)", "relative_intensity": 1, "raman_active": false, "kinetic_energy": "O 81%, Si 16%", "motion": "bends SiO₄ groups"}, {"frequency_cm-1": 447, "symmetry": "Bu", "relative_intensity": null, "raman_active": false, "kinetic_energy": "O 98%", "motion": "bends SiO₄ groups"}, {"frequency_cm-1": 459, "symmetry": "Bg", "relative_intensity": null, "raman_active": true, "kinetic_energy": "O 86%", "motion": "bends SiO₄ groups"}, {"frequency_cm-1": 484, "symmetry": "Ag", "relative_intensity": null, "raman_active": true, "kinetic_energy": "O 91%", "motion": "bends SiO₄ groups"}, {"frequency_cm-1": 496, "symmetry": "Eu (⊥ c)", "relative_intensity": 21, "raman_active": false, "kinetic_energy": "O 77%, Si 19%", "motion": "bends SiO₄ groups"}, {"frequency_cm-1": 504, "symmetry": "Bg", "relative_intensity": null, "raman_active": true, "kinetic_energy": "O 78%, Si 19%", "motion": "bends SiO₄ groups"}, {"frequency_cm-1": 512, "symmetry": "Au (∥ c)", "relative_intensity": 11, "raman_active": false, "kinetic_energy": "O 86%", "motion": "bends SiO₄ groups"}, {"frequency_cm-1": 517, "symmetry": "Eg", "relative_intensity": null, "raman_active": true, "kinetic_energy": "O 76%, Si 18%", "motion": "bends SiO₄ groups"}, {"frequency_cm-1": 829, "symmetry": "Ag", "relative_intensity": null, "raman_active": true, "kinetic_energy": "O 100%", "motion": "stretches Si–O symmetrically"}, {"frequency_cm-1": 834, "symmetry": "Bu", "relative_intensity": null, "raman_active": false, "kinetic_energy": "O 99%", "motion": "stretches Si–O symmetrically"}, {"frequency_cm-1": 862, "symmetry": "Au (∥ c)", "relative_intensity": 23, "raman_active": false, "kinetic_energy": "O 59%, Si 41%", "motion": "stretches Si–O antisymmetrically"}, {"frequency_cm-1": 867, "symmetry": "Eu (⊥ c)", "relative_intensity": 100, "raman_active": false, "kinetic_energy": "O 58%, Si 42%", "motion": "stretches Si–O antisymmetrically"}, {"frequency_cm-1": 868, "symmetry": "Bg", "relative_intensity": null, "raman_active": true, "kinetic_energy": "O 61%, Si 38%", "motion": "stretches Si–O antisymmetrically"}, {"frequency_cm-1": 884, "symmetry": "Eg", "relative_intensity": null, "raman_active": true, "kinetic_energy": "O 58%, Si 42%", "motion": "stretches Si–O antisymmetrically"}]}, "structure": {"origin_choice": 2, "cell": {"a": 7.415, "c": 4.758}, "sites": [["Ag", "8g", 0.0733, 0.6389, 0.208], ["Si", "2a", 0.25, 0.25, 0.25], ["O", "8g", 0.0794, 0.1871, 0.0549]], "relaxed_in": "r²SCAN", "starting_structure": "a measured one from the Crystallography Open Database"}, "ground_state": {"method": "r²SCAN", "program": "dft", "energy_above_hull_meV_per_atom": 0, "magnetic_order": "none"}, "notes_on_the_results": {"notes": ["The Born charges, as means over directions and each element's atoms, are 1.14 for Ag, 3.31 for Si and −1.97 for O. A line's dipole needn't follow from the mean Born charges, since their principal values run from 0.69 to 1.68 for Ag, from 2.39 to 3.77 for Si and from −2.74 to −1.44 for O."]}, "run_times": {"this_property": ["r²SCAN DFPT Γ-point phonons, permittivity and Born charges with their ground state (18 atoms, 90 k-points, further k-points of its own for the field's response): 4.6 min on 4 vCPUs (Intel Xeon 6975P-C)."]}}